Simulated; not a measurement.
{"formula": "Cu3Te2", "space_group": "P4mm", "property": "electric field gradients and quadrupole couplings", "method": {"name": "r²SCAN", "program": "dft", "known_error": "In our tests on 74 crystals, 83 quadrupole couplings of various elements lay typically 10% from the measured ones, and within 25% four times in five, though small ones can be far off."}, "notes": ["The gradients are for atoms at rest. Vzz is the tensor's principal value of largest size. A coupling is the size of eQVzz/h, for the isotope's tabulated quadrupole moment Q (Stone, IAEA, INDC(NDS)-0833, 2021). A site's number counts its element's sites in the structure's order.", "Spin–orbit coupling is left out, which can move the gradients at and beside Te. In our tests it moved some heavy elements' by next to nothing, and Bi's in Bi₂Se₃ by over half."], "caution": "Some of these results are doubtful; see the notes after them.", "structure": {"cell": {"a": 4.049, "c": 5.98}, "sites": [["Cu", "1a", 0, 0, 0], ["Cu", "2c", 0.5, 0, 0.2784], ["Te", "1a", 0, 0, 0.5506], ["Te", "1b", 0.5, 0.5, 0.9834]], "relaxed_in": "r²SCAN", "starting_structure": "a calculated one from the Materials Project"}, "values": {"sites": {"Cu1": {"Vzz_1e21_V_per_m2": -1.05, "asymmetry": 0.0, "Vzz_axis": "along c (towards a neighbouring Te)", "isotope": "63Cu", "quadrupole_coupling_size_MHz": 5.61, "highest_NQR_line_MHz": 2.8}, "Cu2": {"Vzz_1e21_V_per_m2": -0.86, "asymmetry": 0.47, "Vzz_axis": "at right angles to c", "isotope": "63Cu", "quadrupole_coupling_size_MHz": 4.6, "highest_NQR_line_MHz": 2.38}, "Te1": {"Vzz_1e21_V_per_m2": 12.7, "asymmetry": 0.0}, "Te2": {"Vzz_1e21_V_per_m2": -25.5, "asymmetry": 0.0}}}, "ground_state": {"method": "r²SCAN", "program": "dft", "energy_above_hull_meV_per_atom": 39, "magnetic_order": "none"}, "notes_on_the_results": {"notes": ["At Cu1, a coarser mesh of k-points changes the gradient by 7%.", "By Löwdin's projections, Cu1's d orbitals hold 9.81 electrons, and dxy + dx²−y² − (dxz + dyz)/2 − dz² is −0.01, with z along the axis of Vzz; Cu2's d orbitals hold 9.78 electrons, and dxy + dx²−y² − (dxz + dyz)/2 − dz² is −0.06, with z along the axis of Vzz. These counts move charge from anions to cations, so they compare only between sites with like neighbours, and to about 0.03 electron. A positive imbalance makes Vzz more positive, but uneven p orbitals, which aren't counted, often outweigh it.", "At Te1 and Te2, a coarser mesh of k-points may change the gradient by up to a quarter, or by 0.04 × 10²¹ V/m² where it is small.", "The remaining notes are on the crystal's structure and ground state.", "Another structure of this formula, one built by analogy with a form of Cu₃Se₂, in space group P-42_1m, lies 27 meV per atom below the crystal."]}, "run_times": {"this_property": ["r²SCAN single point with electric field gradients, 2 runs (5 atoms): 35 s (1,792 k-points) and 60 s (3,920 k-points) on 4 vCPUs (Intel Xeon).", "r²SCAN single point (5 atoms, 864 k-points): 26 s on 4 vCPUs (Intel Xeon).", "Together these used 8.1 vCPU-minutes."]}}